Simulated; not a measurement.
{"formula": "AgNO2", "space_group": "Imm2", "property": "shifts of the vibrations at Γ with pressure", "method": {"name": "harmonic modes at Γ, from force constants by displacements in r²SCAN+rVV10, in cells with 2% less and more volume, with the shape and atoms relaxed", "program": "The DFT code, with our own scripts for the modes and their slopes", "known_error": "In our tests on 14 insulators without moments, half of 62 measured slopes, all under 10 cm⁻¹ per GPa, were met within 0.4, and nine in ten within 1.1."}, "notes": ["A Grüneisen parameter is −d ln ν/d ln V, and a slope is that times the frequency over the bulk modulus, both at zero pressure and 0 K.", "Under 50 cm⁻¹ neither a Grüneisen parameter nor a slope counts as a value, since a small error in the forces can change them much.", "In our tests, two codes' Grüneisen parameters differed by up to 0.15 for lines above 170 cm⁻¹, and mostly by up to 0.4 for those from 90 to 150, and none under 90 was compared. For a line near 90 cm⁻¹ that pressure softens fast, they were −5.9 and −4.4.", "Polar modes are taken at their transverse frequencies.", "Wavevectors q are in the reciprocal axes of the conventional cell.", "The remaining notes are on the crystal's structure and ground state.", "r²SCAN+rVV10 puts Cu's and Ag's filled d levels too high, so such a compound's gap is typically 0.8 to 1.5 eV too narrow, and can close."], "caution": "Some of these results are doubtful; see the notes after them.", "values": {"highest_mode_slope_cm-1_per_GPa": 1.4, "highest_mode_gruneisen_parameter": 0.04, "least_gruneisen_parameter_of_modes_from_50_cm-1": -0.8, "modes": [{"frequency_cm-1": 29, "symmetry": "B1", "allowed_in": "Raman and infrared", "gruneisen_parameter": null, "slope_cm-1_per_GPa": null, "kinetic_energy_and_motion": "O 38%, N 33%, Ag 29%; shifts NO₂ groups"}, {"frequency_cm-1": 117, "symmetry": "B2", "allowed_in": "Raman and infrared", "gruneisen_parameter": 3.1, "slope_cm-1_per_GPa": 9.7, "kinetic_energy_and_motion": "O 48%, Ag 30%, N 23%; shifts NO₂ groups"}, {"frequency_cm-1": 123, "symmetry": "A2", "allowed_in": "Raman", "gruneisen_parameter": 1.0, "slope_cm-1_per_GPa": 3.2, "kinetic_energy_and_motion": "O 100%; turns NO₂ groups"}, {"frequency_cm-1": 204, "symmetry": "B2", "allowed_in": "Raman and infrared", "gruneisen_parameter": 0.7, "slope_cm-1_per_GPa": 3.8, "kinetic_energy_and_motion": "O 95%; turns NO₂ groups"}, {"frequency_cm-1": 261, "symmetry": "A1", "allowed_in": "Raman and infrared", "gruneisen_parameter": 0.33, "slope_cm-1_per_GPa": 2.3, "kinetic_energy_and_motion": "O 52%, Ag 30%, N 18%; shifts NO₂ groups"}, {"frequency_cm-1": 326, "symmetry": "B1", "allowed_in": "Raman and infrared", "gruneisen_parameter": -0.8, "slope_cm-1_per_GPa": -7.0, "kinetic_energy_and_motion": "N 58%, O 41%; turns NO₂ groups"}, {"frequency_cm-1": 858, "symmetry": "A1", "allowed_in": "Raman and infrared", "gruneisen_parameter": 0.05, "slope_cm-1_per_GPa": 1.1, "kinetic_energy_and_motion": "O 80%, N 20%; bends NO₂ groups"}, {"frequency_cm-1": 1240, "symmetry": "B2", "allowed_in": "Raman and infrared", "gruneisen_parameter": 0.03, "slope_cm-1_per_GPa": 1.0, "kinetic_energy_and_motion": "N 64%, O 36%; stretches N–O antisymmetrically"}, {"frequency_cm-1": 1317, "symmetry": "A1", "allowed_in": "Raman and infrared", "gruneisen_parameter": 0.04, "slope_cm-1_per_GPa": 1.4, "kinetic_energy_and_motion": "N 52%, O 48%; stretches N–O symmetrically"}], "bulk_modulus_GPa": 37, "percent_change_of_axes_for_1_percent_of_volume": {"a": 0.78, "b": 0.19, "c": 0.03}}, "structure": {"cell": {"a": 3.159, "b": 6.336, "c": 5.115}, "sites": [["Ag", "2a", 0, 0, 0], ["N", "2a", 0, 0, 0.4414], ["O", "4d", 0, 0.1662, 0.5738]], "relaxed_in": "r²SCAN+rVV10", "starting_structure": "a measured one from the Crystallography Open Database"}, "ground_state": {"method": "r²SCAN+rVV10", "program": "dft", "energy_above_hull_meV_per_atom": 103, "magnetic_order": "none"}, "notes_on_the_results": {"notes": ["Its harmonic spectrum, by frozen waves, leaves it unsettled whether any mode is imaginary. The lowest came out at 7i cm⁻¹ at q = (0, 1/2, 1/2).", "The remaining notes are on the crystal's structure and ground state.", "Its volume ends 9% smaller and its cell's a ends 10% shorter than in the measured structure from which it began, which is beyond the usual error.", "The crystal's strongest bonds, judged by their lengths, formed chains before its relaxation, and now form a three-dimensional network."]}, "run_times": {"this_property": ["r²SCAN+rVV10 relaxation in a fixed cell, 6 runs (4 atoms, 720 k-points): from 12 s (1 step) to 19 s (4 steps) on 4 vCPUs (AMD EPYC), summing to 89 s.", "r²SCAN+rVV10 finite-difference Γ-point phonons with their ground state, 3 runs (4 atoms, 288 k-points): 12 to 14 s each on 16 vCPUs (AMD EPYC), summing to 38 s.", "Together these used 16 vCPU-minutes."]}}